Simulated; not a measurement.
{"formula": "Y2RhGa3", "space_group": "Cm", "property": "surface energy and work function", "of": {"face": "(1 0 0)", "terminations": ["half a plane of Y, with Y at 0.73 Å and RhGa at 1.64 Å beneath it as cut", "half a plane of Y, with Ga at 0.85 Å beneath it as cut"]}, "method": {"name": "r²SCAN on a slab", "program": "dft", "known_error": "In our r²SCAN tests, work functions were 0.2 eV too low on average and up to 0.7 (37 faces of 16 crystals), and five elements' mean surface energies within 21% of measurement; compounds' are untested."}, "notes": ["The surface stress is rough: in our test on one face of a metal, it went from 0.8 to 1.9 N/m with the mesh and the thickness.", "The cut leaves half of one plane on each side, and a face that ends in a whole plane can have very different values.", "The slab's two sides differ, so its energy and stress are their means, and any pair of numbers is in the order of the terminations.", "The slab is bare and stoichiometric. A learned potential (PET-OMat) chose its cut and starting positions, from which r²SCAN relaxed it, with its middle held. A reconstruction may have been missed, and no other thickness was tried."], "values": {"mean_surface_energy_J_per_m2": 1.47, "work_function_eV": [2.96, 3.77], "mean_tensile_surface_stress_averaged_over_directions_N_per_m": 1.3, "outer_atoms_move_out_from_slab_middle_A": [{"Y": -0.55}, {"Y": -0.28}]}, "structure": {"cell": {"a": 10.394, "b": 4.277, "c": 7.095, "beta": 131.55}, "sites": [["Y", "2a", 0, 0, 0], ["Y", "2a", 0.094, 0, 0.6014], ["Rh", "2a", 0.3865, 0, 0.6016], ["Ga", "2a", 0.3807, 0, 0.2087], ["Ga", "2a", 0.7029, 0, 0.0015], ["Ga", "2a", 0.7162, 0, 0.4158]], "relaxed_in": "r²SCAN", "starting_structure": "a calculated one from the Alexandria database", "slab": {"atoms": 48, "thickness_A": 15.6, "surface_cell": {"a": 4.28, "b": 14.19, "gamma": 90.0}}}, "ground_state": {"method": "r²SCAN", "program": "dft", "energy_above_hull_meV_per_atom": 37, "magnetic_order": "none"}, "notes_on_the_results": {"notes": ["The cut breaks 31.3 Y–Ga (3.00 to 3.42 Å), 8.2 Y–Rh (3.04 to 3.41 Å), 3.3 Ga–Ga (2.74 Å), 3.3 Rh–Ga (2.55 Å) and 3.3 Y–Y (3.55 to 3.69 Å) bonds per nm², for the two new faces together.", "Another cut of this face gives 1.51 J/m², as the mean of its two sides."]}, "run_times": {"this_property": ["The learned potential PET-OMat, first guess at the structure, which DFT may not use (6 atoms): 9 s on 4 vCPUs (AMD EPYC).", "The learned potential PET-OMat, screening and relaxations of candidate slabs, 3 runs (at most 112 atoms): from 37 s (1 face) to 3.3 min (14 faces) on 16 vCPUs, summing to 4.7 min.", "r²SCAN relaxation in a fixed cell, 4 runs (cell with vacuum): from 23 s (18 atoms, 81 k-points, 5 steps) to 2.0 min (48 atoms, 27 k-points, 6 steps) on 16 vCPUs, summing to 4.7 min.", "r²SCAN single point, 8 runs: from 33 s (6 atoms, 13×13×13 k-mesh) to 3.3 min (48 atoms, 52 k-points, cell with vacuum) on 16 vCPUs (Intel Xeon), summing to 9.0 min.", "Together these used 4.9 vCPU-hours.", "These runs were for 4 cuts of its faces together."]}}